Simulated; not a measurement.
{"formula": "Ru2ZrGe", "space_group": "Fm-3m", "property": "spin–orbit splittings at the band edges", "method": {"name": "r²SCAN with spin–orbit coupling", "program": "dft", "known_error": "In our tests on 11 semiconductors with no atom heavier than tellurium, r²SCAN's split-off energies were typically 5% under the measured ones (in Carrier and Wei, arXiv:cond-mat/0403409), while its gaps are usually too narrow, and its spin splittings have had only one test against measurement (Sakano et al., arXiv:1205.3005)."}, "notes": ["The bands, and so the gap, were made self-consistent with spin–orbit coupling, with no atom moved.", "The crystal has an inversion, which with time reversal keeps every level twofold, so no band's spins are split.", "The remaining notes are on the crystal's structure and ground state.", "In an intermetallic compound, boride, carbide or silicide of a transition metal, the gap in r²SCAN can be too wide as well as too narrow."], "values": {"r²SCAN_gap_without_the_coupling_eV": 0.12, "r²SCAN_gap_with_the_coupling_eV": 0.09, "valence_top_at": "Γ", "conduction_bottom_at": "X", "valence_split_off_energy_eV": 0.085, "valence_spin_splitting_meV": 0, "valence_spin_splitting_coefficient_α_eV_Å": 0, "conduction_spin_splitting_meV": 0, "conduction_spin_splitting_coefficient_α_eV_Å": 0}, "structure": {"cell": {"a": 6.245}, "sites": [["Ru", "8c", 0.25, 0.25, 0.25], ["Zr", "4a", 0, 0, 0], ["Ge", "4b", 0.5, 0.5, 0.5]], "relaxed_in": "r²SCAN", "starting_structure": "a calculated one from the Materials Project"}, "ground_state": {"method": "r²SCAN", "program": "dft", "energy_above_hull_meV_per_atom": 0, "magnetic_order": "none"}, "notes_on_the_results": {"notes": ["Without the coupling, the valence edge at Γ is a threefold level. With it, the edge there is fourfold, counting spins, and a twofold level lies 85 meV lower, which is the split-off energy.", "Without the coupling, the conduction edge isn't a threefold level that lies clear of the other bands, so it gets no split-off energy."]}, "run_times": {"this_property": ["r²SCAN+SOC single point with band energies (4 atoms, 6×6×6 k-mesh, with a search for the band edges over many further k-points): 6 s on 4 vCPUs (AMD EPYC)."]}}